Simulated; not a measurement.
{"formula": "RbMg4Sb3", "space_group": "P4/mmm", "property": "band gap", "method": {"name": "HSE06, without phonons or spin–orbit coupling, but for the values that name the coupling", "program": "dft", "known_error": "In our tests on 150 semiconductors to which it gave 1 to 4 eV, HSE06 missed the measured gap by 0.3 eV on average, and was up to about 1 eV too narrow in ionic ones."}, "notes": ["HSE06's band edges were sought on its k-mesh, at points where the ground state's bands lie at or near their edges, and where its own levels pointed to a narrower gap. So a place that symmetry doesn't fix is usually taken from those bands, and is only rough.", "The change that spin–orbit coupling makes to the gap is from HSE06 made self-consistent with it.", "In our tests on 16 gaps under 4 eV, HSE06 with the coupling was 0.2 eV narrower than measured on average, and it can be 1 eV narrower in an ionic crystal.", "Coordinates of k are in the reciprocal axes of the conventional cell."], "values": {"band_gap_eV": 1.29, "gap_type": "indirect", "valence_top_at": "near k = (0.08, 0.08, 0)", "conduction_bottom_at": "M", "least_direct_gap_eV": 1.58, "least_direct_gap_at": "Γ", "band_gap_with_spin_orbit_eV": 1.18, "least_direct_gap_with_spin_orbit_eV": 1.41}, "structure": {"cell": {"a": 4.693, "c": 11.161}, "sites": [["Rb", "1a", 0, 0, 0], ["Mg", "4i", 0, 0.5, 0.3368], ["Sb", "1b", 0, 0, 0.5], ["Sb", "2h", 0.5, 0.5, 0.1981]], "relaxed_in": "r²SCAN+rVV10", "starting_structure": "a calculated one, made by putting other elements into a structure from the Materials Project or the Crystallography Open Database and relaxing it with the learned potential PET-OMat"}, "ground_state": {"method": "r²SCAN+rVV10", "program": "dft", "energy_above_hull_meV_per_atom": 0, "band_gap_eV": 1.08, "band_gap_with_spin_orbit_eV": 0.99, "magnetic_order": "none"}, "run_times": {"this_property": ["HSE06 single point with band energies, 2 runs (8 atoms): 7 s (16 k-points, bands at 1 k-point) and 13 s (64 k-points, bands at 3 k-points) on 16 vCPUs (AMD EPYC).", "HSE06+SOC single point with band energies (8 atoms, 16 k-points, bands at 1 k-point): 23 s on 16 vCPUs (AMD EPYC).", "Together these used 11 vCPU-minutes."]}}